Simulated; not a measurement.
{"formula": "CrRh3Ga2", "space_group": "Cmmm", "property": "magnetocrystalline anisotropy and orbital moments", "method": {"name": "r²SCAN with spin–orbit coupling, in the projected form, by second variation, summed by tetrahedra", "program": "dft", "known_error": "On 20 ferromagnetic metals in our tests, given their measured structures and orders, it had the measured easy direction for 16 and the anisotropy constant within a factor of two for 10, but another order can reverse its sign. r²SCAN has no unique form for spins that can tilt. On 60 random magnets with small cells, in the DFT code but with smearing, older PAW data and coarser k-meshes, the spin–orbit part in its multicollinear form, which we trust less, differed from the projected form's by a median of 21%, and had the other sign for 6. In the projected form, second variation came within 10% of self-consistent runs for 56 of the 58 of those that had both."}, "notes": ["In the calculated order, spins are opposed in all of the Cr–Cr pairs at 2.95 Å and in none at 4.25 Å. The real crystal's pattern can be another.", "The anisotropy is for 0 K, and includes the dipolar energy. We haven't tested the orbital moments against measurements.", "An element's sites are numbered as they come in the structure.", "The remaining notes are on the crystal's structure and ground state.", "r²SCAN puts the magnetic metals Cr, Fe and Co too low in energy beside many of their compounds, so one that has been made can seem unstable, most of all where that element is among its competing phases.", "r²SCAN can give a metal moments that are too large, or that the real one lacks, and can choose the wrong order."], "structure": {"cell": {"a": 4.248, "b": 12.724, "c": 6.057}, "sites": [["Cr", "4i", 0, 0.1697, 0], ["Rh", "4k", 0, 0, 0.2544], ["Rh", "8n", 0, 0.3362, 0.2589], ["Ga", "2b", 0.5, 0, 0], ["Ga", "2c", 0.5, 0, 0.5], ["Ga", "4j", 0, 0.168, 0.5]], "relaxed_in": "r²SCAN", "starting_structure": "a calculated one from the Alexandria database"}, "values": {"anisotropy_constant_MJ_per_m3": 0.35, "anisotropy_energy_meV_per_magnetic_atom": 0.18, "easy_axis": "c", "hard_axis": "a", "direction_is_clear_of_the_k_point_error": true, "orbital_moments_μB": {"spins along c": {"Cr": 0.017, "Rh2": 0.008}, "spins along b": {"Cr": 0.012, "Rh2": 0.008}}}, "ground_state": {"method": "r²SCAN", "program": "dft", "energy_above_hull_meV_per_atom": 27, "magnetic_order": "antiferromagnetic"}, "notes_on_the_results": {"notes": ["Spin–orbit coupling is added to the collinear state by second variation. In r²SCAN the spin moments within atomic spheres are Cr ±3.10 μB.", "The easiest direction is c. Spins along b cost 0.179 meV per magnetic atom more, and along a, the hardest, 0.606. The barrier between the first two is K = 0.350 MJ/m³, to within about 0.056 from the k-points and how they are summed.", "In meV per magnetic atom, the energy along b less that along c is made of +0.158 from spin–orbit coupling in second variation with smearing, −0.020 from removing the smearing and +0.041 from the dipolar fields between the atoms (without a sample's shape). Half the change in each element's spin–orbit energy is Cr +0.049, Rh +0.126, Ga −0.019. That splits what two elements cause together equally between them, and would add up to the first part if second order were exact.", "Orbital moments are means over a site's atoms, projected on orthogonalised (Löwdin) atomic orbitals, in second variation, and positive where parallel to the atom's spin.", "The dipolar part is summed over the spin density of the run without spin–orbit coupling. It leaves out each atom's field on itself, taking an atom to be all the points that lie nearest to it.", "In its projected form, r²SCAN sees the spin density only along the direction that is being tested, so a tilt of the spins away from that direction has no exchange field.", "The finest k-mesh has 8,100 points. The directions' energies are summed on it by tetrahedra, which have no smearing but converge more slowly with the k-mesh. The density, the spin and orbital moments and the elements' shares have a Gaussian smearing of 0.1 eV. The PAW data and the cutoff, of 528 eV, are the defaults of the DFT code.", "The remaining notes are on the crystal's structure and ground state.", "The crystal lies 27 meV per atom above another structure of this formula, one built by analogy with a form of TmRh₃Ga₂, in space group P-3m1."]}, "run_times": {"this_property": ["r²SCAN single point (12 atoms, 300 k-points, spin-polarised): 32 s on 8 vCPUs (Intel Xeon).", "NumPy and SciPy, dipolar sum over the spin density: 4 s on 8 vCPUs (Intel Xeon).", "r²SCAN single point with force-theorem magnetic anisotropy, continued from the converged state, 2 runs (12 atoms, 300 k-points, spin-polarised): 5.0 min (2,400-point k-mesh for the non-self-consistent bands) and 10 min (8,100-point k-mesh for the non-self-consistent bands) on 8 vCPUs (Intel Xeon).", "Together these used 2.1 vCPU-hours."]}}